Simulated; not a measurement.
{"formula": "LiEuPSe4", "space_group": "Ama2", "property": "the gap and the moments in a hybrid functional", "method": {"name": "a hybrid functional, starting from the crystal as relaxed in r²SCAN+rVV10", "program": "our DFT code", "settings": {"hybrid": "r2SCAN0"}, "run_in": "r²SCAN0", "as_run": ["Our DFT code calculated the crystal as relaxed in r²SCAN+rVV10, with no atom moved and in its magnetic order, in r²SCAN0, which has 25% exact exchange at every range, with the rest of exchange and correlation from r²SCAN."], "in_general": "Bands and any moments are made self-consistent in the hybrid from the ground state's magnetic order, with atoms held and without spin–orbit coupling. The less a crystal screens, the more exact exchange it needs. In our tests against 125 nonmagnetic solids' measured gaps, HSE06 was mostly nearer where PBE0 gave under 5 eV, which averaged 0.5 too wide. PBE0 was nearer above. Beyond 6.5 eV both fell short. Our DFT code gives the levels and the moments, and our own scripts find the band edges among them.", "caveats": ["With divalent europium a hybrid's gap can depend on the code. In HSE06, on the same structures of 18 such crystals, VASP's gap was 6 to about 75% narrower than that of our DFT code, with a median of 13%. The difference was mostly about 0.2 eV, so it matters most in narrow gaps. Our DFT code is probably nearer to HSE06's own result, since its all-electron and PAW gaps agreed within 3% in three such crystals, though no independent code has confirmed that."]}, "notes": ["Our DFT code calculated the crystal as relaxed in r²SCAN+rVV10, with no atom moved and in its magnetic order, in r²SCAN0, which has 25% exact exchange at every range, with the rest of exchange and correlation from r²SCAN."], "values": {"band_gap_by_r²SCAN0_in_eV": 2.36}, "structure": {"cell": {"a": 9.756, "b": 9.84, "c": 7.331}, "sites": [["Li", "4a", 0, 0, 0], ["Eu", "4a", 0, 0, 0.4737], ["P", "4b", 0.25, 0.2097, 0.9842], ["Se", "4b", 0.25, 0.0231, 0.1605], ["Se", "4b", 0.25, 0.3909, 0.1619], ["Se", "8c", 0.0594, 0.209, 0.8175]], "relaxed_in": "r²SCAN+rVV10", "starting_structure": "a calculated one from the Materials Project"}, "notes_on_the_results": {"notes": ["Band gap (r²SCAN0): 2.36 eV, direct. That is in the zone of the magnetic cell, which is twice as large as the crystal's primitive cell and folds its bands. r²SCAN+rVV10's own gap is 0.12 eV, and direct. With divalent europium this gap depends on the code: VASP's is usually narrower than our DFT code's.", "Moments in r²SCAN0: Eu 6.93 (6.83 before) μB, with a net moment of 0.00 μB per formula unit."]}, "run_times": {"this_calculation": ["Our DFT code, r²SCAN0 single point (28 atoms, 12 k-points, spin-polarised): 41 s on 32 vCPUs (AMD EPYC).", "Our DFT code, r²SCAN0 single point with band energies, 2 runs (28 atoms, 12 k-points, spin-polarised): 2.6 min (bands at 5 k-points) and 3.1 min (bands at 7 k-points) on 32 vCPUs (AMD EPYC).", "Together these used 3.4 vCPU-hours."]}}